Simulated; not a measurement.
{"formula": "TaRhTe4", "space_group": "Pmn2_1", "property": "Bader charges", "method": {"name": "r²SCAN+rVV10, with Bader's analysis of the density", "program": "our DFT code", "known_error": "In our tests on over 100 crystals, our DFT code's and VASP's mean charges of an element differed by 0.01 e in the median, and by about 0.3 e at most, in perchlorates, where our DFT code's match a calculation with all the electrons."}, "notes": ["Sites are numbered by element in the order of the structure's list, and are given only where an element's atoms differ by 0.05 e or more.", "A Bader charge is not an oxidation state: in a salt it's usually smaller, and in an alloy it also counts how the atoms share the space.", "Our own script averages the atoms' charges, and gives any maximum of the density on a bond between two like atoms of a non-metal or metalloid to those atoms.", "Electrons between the atoms, as in an electride, count as an atom's unless the density has a maximum there.", "The values leave out spin–orbit coupling."], "values": {"mean_charges_e": {"Rh": -0.29, "Ta": 1.4, "Te": -0.28}, "charges_of_unlike_sites_e": {"Te1": 0.18, "Te2": -0.45, "Te3": -0.6, "Te4": -0.43, "Te5": -0.6, "Te6": -0.23, "Te7": 0.18, "Te8": -0.26}, "mean_basin_volumes_Å3": {"Rh": 17.1, "Ta": 15.1, "Te": 31.8}}, "structure": {"cell": {"a": 3.778, "b": 12.67, "c": 13.324}, "sites": [["Rh", "2a", 0, 0.0343, 0], ["Rh", "2a", 0, 0.2516, 0.4927], ["Ta", "2a", 0, 0.5534, 0.0035], ["Ta", "2a", 0, 0.7679, 0.4921], ["Te", "2a", 0, 0.0652, 0.3987], ["Te", "2a", 0, 0.1762, 0.8505], ["Te", "2a", 0, 0.3507, 0.1064], ["Te", "2a", 0, 0.3916, 0.645], ["Te", "2a", 0, 0.5655, 0.3915], ["Te", "2a", 0, 0.693, 0.856], ["Te", "2a", 0, 0.848, 0.0935], ["Te", "2a", 0, 0.9108, 0.6369]], "relaxed_in": "r²SCAN+rVV10", "starting_structure": "a calculated one from the Materials Project"}, "ground_state": {"method": "r²SCAN+rVV10", "program": "our DFT code", "energy_above_hull_meV_per_atom": 0, "magnetic_order": "none"}, "run_times": {"this_property": ["Our DFT code, r²SCAN+rVV10 single point with Bader charges (24 atoms, 144 k-points): 90 s on 16 vCPUs (AMD EPYC)."]}}